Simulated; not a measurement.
{"formula": "LiReO3", "space_group": "R3c", "property": "magnetic moments under pressure", "method": {"name": "r²SCAN, from cells of slightly less and more volume with the shape and atoms relaxed, at 0 K", "program": "dft", "known_error": "In our tests of r²SCAN on three strongly magnetic metals, the net moment's fall with pressure was within 12% of the measured one in two of them, but three times too small in YFe₂, and in 29 crystals whose d ln m/d ln V was 1 or more, another meta-GGA found no magnetic order in half, and typically differed by a factor of two in the rest."}, "notes": ["The values leave out spin–orbit coupling.", "The remaining notes are on the crystal's structure and ground state.", "Without a U, r²SCAN can turn an insulating oxide or halide with moments into a metal.", "The magnetic orders were compared without spin–orbit coupling, which is strong on Re, and can change which is lowest.", "r²SCAN can give a metal moments that are too large, or that the real one lacks, and can choose the wrong order."], "caution": "The crystal's structure or ground state is in some doubt; see the notes after the results.", "values": {"log_moment_slope_with_log_volume": 0.71, "hydrostatic_bulk_modulus_GPa": 155}, "structure": {"cell": {"a": 5.067, "c": 13.508}, "sites": [["Li", "6a", 0, 0, 0], ["Re", "6a", 0, 0, 0.2151], ["O", "18b", 0.0512, 0.3379, 0.295]], "relaxed_in": "r²SCAN", "starting_structure": "a calculated one from the Materials Project"}, "ground_state": {"method": "r²SCAN", "program": "dft", "energy_above_hull_meV_per_atom": 65, "magnetic_order": "antiferromagnetic"}, "notes_on_the_results": {"notes": ["With 2% less and more volume (steps of 0.02 in ln V), and the shape and atoms relaxed, in the same magnetic order, the pressure changes by +3.20 and −2.99 GPa, which is a bulk modulus of 155 GPa. Each 1% of volume changes a by 0.40% and c by 0.19%.", "The integral of the spin density's size, which is 0.23 μB per atom, changes by −1.61% when squeezed and by +1.24% when stretched, so d ln m/d ln V is 0.71.", "The remaining notes are on the crystal's structure and ground state.", "In its magnetic order, a distortion strains the crystal by up to 0.4% and shifts atoms by up to 0.02 Å, which is averaged out in the structure that is given."]}, "run_times": {"this_property": ["r²SCAN relaxation in a fixed cell, 7 runs (20 atoms, 432 k-points, spin-polarised): from 76 s (2 steps) to 2.8 min (7 steps) on 16 vCPUs (AMD EPYC), summing to 14 min."]}}